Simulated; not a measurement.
{"material": "amorphous Hf₀.₇Al₀.₃O₁.₅₉N₀.₁₈ on SiGe", "family": "amorphous insulators on silicon, germanium and other cubic channels", "design": {"channel": "SiGe", "host": "Hf", "guest": "Al", "share": 0.3, "nitrogen": 0.1}, "what": "one periodic stack of amorphous Hf₀.₇Al₀.₃O₁.₅₉N₀.₁₈ and SiGe(001), with two interfaces", "formula": "Al13Hf31Ge44N9O84Si44", "method": "A stack is periodic, with two abrupt interfaces on SiGe(001), and has no native oxide, interlayer, hydrogen or fixed charge. The insulator has just enough extra anions to take the electrons of the faces' cut bonds. The channel is an unstrained, ordered cell of eight atoms, and not a random alloy. The insulator was melted and quenched between the faces by the learned potential PET-MAD, with every mass set to 25 u, under restraints that keep the channel whole, its back bonds free of anions, the anions apart and the film unpolarised. Then r²SCAN relaxed it for up to about eight steps at one k-point, with the channel's inner planes held, and lined up the two sides by the potentials at their atoms. The insulator's edges are medians over 6 cells of the glass alone, which PET-MAD quenched and r²SCAN relaxed. They are from PBE0 with 1/ε∞ of exact exchange, in one snapshot of PET-MAD's zero-point and 300 K vibrations. The channel's edges are HSE06's at r²SCAN's lattice, with the valence edge raised as spin–orbit coupling raises r²SCAN's. The code is our DFT code, but for the channel's lattice and spin–orbit shift and the glass's ε∞, which are VASP's.", "check_against_measurements": {"summary": "This method failed its check, against internal photoemission from one group on 12 channels and photoemission from seven groups on silicon. Between channels, a change in the insulator's conduction edge over the channel's valence edge was 0.68 eV off (root mean square), where 0.5 was allowed and predicting no change gives 0.70. A change of insulator was 0.69 eV off for electrons, against 0.64, and 0.87 for holes, against 0.92. Without silica, both were about twice as far off as predicting no change. Against internal photoemission, the conduction edges of insulators other than silica lay 0.5 eV too low on silicon, on average, and 0.5 eV too high on germanium. Barriers for holes were 0.7 eV too high on average, and Al₂O₃'s and HfO₂'s on silicon 0.9 to 2.3 eV too high. Nine of the alloy channels weren't compared, SiGe among them. The channel's gap, which the barrier for electrons subtracts, is unchecked, as are the density, the permittivity and the bonds.", "properties": {}}, "caveats": ["The potential feels no long-range field, and it sets where the ions near the interface end up, and so the interface's dipole. Melting eight pairs again in r²SCAN moved their mean barriers by up to 0.7 eV, and the standard errors leave that out.", "A stack has a gap if r²SCAN gives it over 0.3 eV at its one k-point. The others are averaged in, and the mean is unsound if they are the majority.", "By our own rule, a cell is partly crystallised if its cations' strongest Bragg peak is over half a perfect crystal's. Glassy ones have 0.15 to 0.4 of it, and some lie between.", "The hybrid's gaps of these glasses can miss those of real films by about 2 eV either way. Silica's is 9.9 eV against a measured 8.9 (Afanas'ev and Stesmans, 2000)."], "this_stack": {"electron_barrier_ev": 2.139, "hole_barrier_ev": 2.447, "r2scan_gap_at_one_k_point_ev": 0.664}, "mean_of_all_stacks": {"electron_barrier_ev": 1.934, "hole_barrier_ev": 2.651, "percent_with_a_gap": 100.0}, "partly_crystallised": false, "strongest_bragg_peak_of_the_cations": 0.218, "mean_atom_of_the_channel_faces": {"bonds_to_insulator_anions": 1.938, "bonds_to_insulator_cations": 0.062, "bonds_along_the_face": 0.0, "share_with_under_four_bonds": 0.125}, "largest_force_left_ev_angstrom": 0.094, "quench_ps": 13.8, "structure_from_learned_potential": {"lattice_angstrom": [[11.106, 0.0, 0.0], [0.0, 11.106, 0.0], [0.0, 0.0, 30.676]], "sites_fractional": [["Si", 0.0237, 0.0276, 0.4705], ["Ge", 0.2557, 0.2122, 0.4554], ["Si", 0.9805, 0.4644, 0.455], ["Ge", 0.2587, 0.778, 0.4365], ["Si", 0.4656, 0.9546, 0.4512], ["Ge", 0.7641, 0.256, 0.4621], ["Si", 0.5388, 0.5076, 0.4567], ["Ge", 0.7244, 0.7434, 0.4549], ["Si", 0.1236, 0.3597, 0.412], ["Ge", 0.3849, 0.1095, 0.4045], ["Si", 0.1009, 0.8882, 0.4045], ["Ge", 0.3815, 0.6105, 0.4115], ["Si", 0.6287, 0.3664, 0.4092], ["Ge", 0.8869, 0.1191, 0.4141], ["Si", 0.6113, 0.8654, 0.4055], ["Ge", 0.8826, 0.6241, 0.4123], ["Si", 0.0019, 0.244, 0.3639], ["Ge", 0.2441, 0.9969, 0.3605], ["Si", 0.998, 0.7464, 0.3622], ["Ge", 0.2436, 0.4934, 0.3654], ["Si", 0.504, 0.2482, 0.3629], ["Ge", 0.7465, 0.0006, 0.3658], ["Si", 0.4963, 0.7406, 0.3613], ["Ge", 0.7493, 0.5011, 0.3644], ["Si", 0.1223, 0.125, 0.3168], ["Ge", 0.3778, 0.375, 0.3168], ["Si", 0.1223, 0.625, 0.3168], ["Ge", 0.3778, 0.875, 0.3168], ["Si", 0.6223, 0.125, 0.3168], ["Ge", 0.8778, 0.375, 0.3168], ["Si", 0.6223, 0.625, 0.3168], ["Ge", 0.8778, 0.875, 0.3168], ["Si", 0.0027, 0.0, 0.2715], ["Ge", 0.2472, 0.25, 0.2715], ["Si", 0.0027, 0.5, 0.2715], ["Ge", 0.2472, 0.75, 0.2715], ["Si", 0.5027, 0.0, 0.2715], ["Ge", 0.7472, 0.25, 0.2715], ["Si", 0.5027, 0.5, 0.2715], ["Ge", 0.7472, 0.75, 0.2715], ["Si", 0.1223, 0.375, 0.2263], ["Ge", 0.3778, 0.125, 0.2263], ["Si", 0.1223, 0.875, 0.2263], ["Ge", 0.3778, 0.625, 0.2263], ["Si", 0.6223, 0.375, 0.2263], ["Ge", 0.8778, 0.125, 0.2263], ["Si", 0.6223, 0.875, 0.2263], ["Ge", 0.8778, 0.625, 0.2263], ["Si", 0.0027, 0.25, 0.181], ["Ge", 0.2472, 0.0, 0.181], ["Si", 0.0027, 0.75, 0.181], ["Ge", 0.2472, 0.5, 0.181], ["Si", 0.5027, 0.25, 0.181], ["Ge", 0.7472, 0.0, 0.181], ["Si", 0.5027, 0.75, 0.181], ["Ge", 0.7472, 0.5, 0.181], ["Si", 0.1223, 0.125, 0.1358], ["Ge", 0.3778, 0.375, 0.1358], ["Si", 0.1223, 0.625, 0.1358], ["Ge", 0.3778, 0.875, 0.1358], ["Si", 0.6223, 0.125, 0.1358], ["Ge", 0.8778, 0.375, 0.1358], ["Si", 0.6223, 0.625, 0.1358], ["Ge", 0.8778, 0.875, 0.1358], ["Si", 0.9893, 0.0098, 0.0903], ["Ge", 0.2429, 0.2583, 0.0919], ["Si", 0.0037, 0.4961, 0.0904], ["Ge", 0.2437, 0.7537, 0.0937], ["Si", 0.5047, 0.0011, 0.0914], ["Ge", 0.7464, 0.2523, 0.0878], ["Si", 0.4964, 0.5073, 0.0895], ["Ge", 0.7409, 0.7555, 0.0869], ["Si", 0.1237, 0.3772, 0.0425], ["Ge", 0.3802, 0.1352, 0.0523], ["Si", 0.1129, 0.8777, 0.0525], ["Ge", 0.3737, 0.6431, 0.0462], ["Si", 0.6082, 0.3744, 0.0442], ["Ge", 0.8773, 0.1341, 0.0374], ["Si", 0.6126, 0.8874, 0.0393], ["Ge", 0.8845, 0.6249, 0.046], ["Si", 0.0471, 0.2238, 0.9946], ["Ge", 0.2438, 0.0078, 0.014], ["Si", 0.0207, 0.7447, 0.004], ["Ge", 0.2221, 0.5439, 0.0014], ["Si", 0.4911, 0.2412, 0.9994], ["Ge", 0.7053, 0.047, 0.9913], ["Si", 0.4483, 0.7986, 0.9987], ["Ge", 0.7346, 0.5117, 0.0056], ["O", 0.5766, 0.1068, 0.8809], ["Hf", 0.3808, 0.4001, 0.7384], ["N", 0.1542, 0.2536, 0.877], ["O", 0.1729, 0.7064, 0.6309], ["O", 0.2073, 0.4002, 0.698], ["O", 0.3127, 0.5891, 0.7224], ["Al", 0.4776, 0.1741, 0.7066], ["Hf", 0.6058, 0.0268, 0.6412], ["O", 0.2161, 0.9748, 0.8367], ["O", 0.1223, 0.4848, 0.8893], ["O", 0.823, 0.7272, 0.8202], ["O", 0.4262, 0.2647, 0.8797], ["O", 0.8115, 0.4878, 0.5668], ["O", 0.6263, 0.6195, 0.4671], ["Hf", 0.9835, 0.3519, 0.8896], ["O", 0.2725, 0.7737, 0.8779], ["Hf", 0.8299, 0.1171, 0.5647], ["Hf", 0.2953, 0.377, 0.9022], ["O", 0.7064, 0.177, 0.8167], ["O", 0.6454, 0.8821, 0.674], ["O", 0.0334, 0.7256, 0.8738], ["Al", 0.9373, 0.7012, 0.6917], ["Hf", 0.9056, 0.8512, 0.5289], ["O", 0.3711, 0.4945, 0.8661], ["N", 0.1201, 0.6606, 0.9743], ["O", 0.8845, 0.0284, 0.7171], ["O", 0.4334, 0.7971, 0.8055], ["O", 0.4999, 0.2624, 0.7589], ["O", 0.4438, 0.0231, 0.7308], ["O", 0.1911, 0.2176, 0.6309], ["O", 0.7666, 0.1197, 0.6281], ["O", 0.0008, 0.2976, 0.9531], ["O", 0.2422, 0.6724, 0.7946], ["N", 0.5806, 0.1428, 0.9714], ["Al", 0.8891, 0.6494, 0.8657], ["O", 0.8427, 0.964, 0.8584], ["Al", 0.5042, 0.5067, 0.6474], ["O", 0.0419, 0.4045, 0.7657], ["O", 0.467, 0.5296, 0.7812], ["O", 0.6006, 0.48, 0.6027], ["Hf", 0.0361, 0.8163, 0.6148], ["O", 0.0501, 0.5091, 0.4983], ["Hf", 0.1925, 0.534, 0.6507], ["O", 0.985, 0.9007, 0.7885], ["Hf", 0.7574, 0.5582, 0.6264], ["O", 0.035, 0.5714, 0.6978], ["O", 0.3143, 0.2129, 0.7192], ["O", 0.3657, 0.8872, 0.6367], ["Hf", 0.9887, 0.5354, 0.5581], ["O", 0.9121, 0.0434, 0.5072], ["O", 0.8026, 0.7065, 0.7238], ["O", 0.8903, 0.9376, 0.5841], ["O", 0.017, 0.8353, 0.6846], ["N", 0.9915, 0.2644, 0.6786], ["Hf", 0.7884, 0.3476, 0.8113], ["O", 0.3094, 0.1978, 0.8102], ["O", 0.8803, 0.6902, 0.6384], ["Al", 0.8575, 0.6427, 0.7742], ["Hf", 0.2776, 0.046, 0.6303], ["Al", 0.8356, 0.8869, 0.8084], ["O", 0.3686, 0.5709, 0.6277], ["O", 0.5629, 0.8521, 0.8867], ["Al", 0.167, 0.2296, 0.6908], ["O", 0.2497, 0.4169, 0.7874], ["O", 0.3452, 0.0465, 0.5625], ["Hf", 0.8177, 0.168, 0.6924], ["Hf", 0.5134, 0.2112, 0.8236], ["O", 0.2681, 0.7721, 0.5492], ["Hf", 0.1372, 0.2794, 0.8048], ["Al", 0.6038, 0.8798, 0.538], ["Hf", 0.2947, 0.064, 0.7683], ["O", 0.172, 0.0493, 0.6863], ["O", 0.6065, 0.376, 0.8301], ["Al", 0.4719, 0.1548, 0.9209], ["O", 0.8145, 0.4943, 0.7706], ["Hf", 0.5396, 0.9073, 0.7675], ["O", 0.5193, 0.779, 0.5685], ["Al", 0.0489, 0.2911, 0.6199], ["Hf", 0.1884, 0.0755, 0.89], ["Hf", 0.7499, 0.1149, 0.8766], ["Hf", 0.0495, 0.9726, 0.7287], ["Hf", 0.2315, 0.9302, 0.5293], ["O", 0.5303, 0.2683, 0.5755], ["N", 0.084, 0.453, 0.6066], ["O", 0.5376, 0.9888, 0.4971], ["O", 0.8675, 0.3827, 0.4716], ["Hf", 0.9043, 0.8906, 0.9176], ["O", 0.9586, 0.2796, 0.8283], ["O", 0.8163, 0.2805, 0.7456], ["O", 0.3427, 0.8975, 0.9873], ["N", 0.3366, 0.888, 0.4704], ["Hf", 0.1523, 0.55, 0.7559], ["O", 0.5264, 0.4417, 0.5036], ["Al", 0.6495, 0.7412, 0.6991], ["O", 0.6783, 0.5685, 0.959], ["O", 0.5276, 0.7451, 0.7359], ["O", 0.2029, 0.8992, 0.7594], ["O", 0.8813, 0.4929, 0.8614], ["O", 0.6131, 0.6237, 0.6633], ["O", 0.6185, 0.0122, 0.5728], ["O", 0.7074, 0.9206, 0.7798], ["O", 0.3577, 0.0388, 0.9091], ["O", 0.7779, 0.0103, 0.9387], ["O", 0.4557, 0.0217, 0.8135], ["O", 0.3974, 0.2754, 0.9592], ["Hf", 0.1383, 0.809, 0.8142], ["O", 0.1488, 0.1034, 0.4825], ["O", 0.8092, 0.7321, 0.9063], ["Hf", 0.3693, 0.7449, 0.6005], ["O", 0.0547, 0.9811, 0.9118], ["Hf", 0.6394, 0.3848, 0.5484], ["O", 0.9548, 0.2263, 0.5804], ["N", 0.9906, 0.716, 0.5605], ["O", 0.2868, 0.5141, 0.9485], ["O", 0.8145, 0.271, 0.892], ["O", 0.1179, 0.14, 0.7617], ["O", 0.4763, 0.3925, 0.6838], ["Hf", 0.1817, 0.6436, 0.9091], ["Al", 0.508, 0.5023, 0.8362], ["Al", 0.3989, 0.6704, 0.767], ["O", 0.4434, 0.1142, 0.6499], ["O", 0.1519, 0.1208, 0.9808], ["O", 0.3692, 0.2193, 0.4968], ["O", 0.0682, 0.8975, 0.497], ["O", 0.5959, 0.6044, 0.8637], ["O", 0.6339, 0.1422, 0.6944], ["N", 0.7138, 0.2253, 0.5195], ["N", 0.7356, 0.815, 0.5088], ["Hf", 0.6258, 0.6987, 0.9131], ["O", 0.9325, 0.8331, 0.9776], ["O", 0.1448, 0.9507, 0.5922], ["Hf", 0.9237, 0.4054, 0.7163], ["Hf", 0.4848, 0.1397, 0.5368], ["Hf", 0.4091, 0.8932, 0.8632], ["O", 0.0174, 0.6663, 0.7761], ["O", 0.8039, 0.4433, 0.6682], ["O", 0.4887, 0.7283, 0.9561]]}, "structure_after_r2scan": {"lattice_angstrom": [[11.106, 0.0, 0.0], [0.0, 11.106, 0.0], [0.0, 0.0, 30.676]], "sites_fractional": [["Si", 0.0262, 0.031, 0.4667], ["Ge", 0.2564, 0.2175, 0.4534], ["Si", 0.9826, 0.4682, 0.4528], ["Ge", 0.2638, 0.7835, 0.4353], ["Si", 0.4695, 0.9601, 0.449], ["Ge", 0.7643, 0.2626, 0.4594], ["Si", 0.5413, 0.5134, 0.4545], ["Ge", 0.7282, 0.7464, 0.4528], ["Si", 0.1254, 0.363, 0.4107], ["Ge", 0.3862, 0.1155, 0.4036], ["Si", 0.1028, 0.8885, 0.4038], ["Ge", 0.3835, 0.6138, 0.4114], ["Si", 0.6277, 0.3697, 0.4083], ["Ge", 0.8872, 0.1252, 0.4141], ["Si", 0.6135, 0.8665, 0.4042], ["Ge", 0.8859, 0.6288, 0.4115], ["Si", 0.0025, 0.246, 0.3631], ["Ge", 0.2468, 0.9981, 0.3601], ["Si", 0.0004, 0.7485, 0.3611], ["Ge", 0.2463, 0.4959, 0.3646], ["Si", 0.5052, 0.2512, 0.3617], ["Ge", 0.7494, 0.0022, 0.3652], ["Si", 0.4973, 0.7417, 0.3605], ["Ge", 0.7508, 0.503, 0.364], ["Si", 0.1223, 0.125, 0.3168], ["Ge", 0.3778, 0.375, 0.3168], ["Si", 0.1223, 0.625, 0.3168], ["Ge", 0.3778, 0.875, 0.3168], ["Si", 0.6223, 0.125, 0.3168], ["Ge", 0.8778, 0.375, 0.3168], ["Si", 0.6223, 0.625, 0.3168], ["Ge", 0.8778, 0.875, 0.3168], ["Si", 0.0027, 0.0, 0.2715], ["Ge", 0.2472, 0.25, 0.2715], ["Si", 0.0027, 0.5, 0.2715], ["Ge", 0.2472, 0.75, 0.2715], ["Si", 0.5027, 0.0, 0.2715], ["Ge", 0.7472, 0.25, 0.2715], ["Si", 0.5027, 0.5, 0.2715], ["Ge", 0.7472, 0.75, 0.2715], ["Si", 0.1223, 0.375, 0.2263], ["Ge", 0.3778, 0.125, 0.2263], ["Si", 0.1223, 0.875, 0.2263], ["Ge", 0.3778, 0.625, 0.2263], ["Si", 0.6223, 0.375, 0.2263], ["Ge", 0.8778, 0.125, 0.2263], ["Si", 0.6223, 0.875, 0.2263], ["Ge", 0.8778, 0.625, 0.2263], ["Si", 0.0027, 0.25, 0.181], ["Ge", 0.2472, 0.0, 0.181], ["Si", 0.0027, 0.75, 0.181], ["Ge", 0.2472, 0.5, 0.181], ["Si", 0.5027, 0.25, 0.181], ["Ge", 0.7472, 0.0, 0.181], ["Si", 0.5027, 0.75, 0.181], ["Ge", 0.7472, 0.5, 0.181], ["Si", 0.1223, 0.125, 0.1358], ["Ge", 0.3778, 0.375, 0.1358], ["Si", 0.1223, 0.625, 0.1358], ["Ge", 0.3778, 0.875, 0.1358], ["Si", 0.6223, 0.125, 0.1358], ["Ge", 0.8778, 0.375, 0.1358], ["Si", 0.6223, 0.625, 0.1358], ["Ge", 0.8778, 0.875, 0.1358], ["Si", 0.9892, 0.0089, 0.0899], ["Ge", 0.2434, 0.2584, 0.0919], ["Si", 0.0023, 0.4967, 0.0901], ["Ge", 0.245, 0.7527, 0.0937], ["Si", 0.5049, 0.0011, 0.0908], ["Ge", 0.7476, 0.2517, 0.0872], ["Si", 0.4963, 0.5074, 0.0894], ["Ge", 0.74, 0.7558, 0.0867], ["Si", 0.125, 0.3777, 0.042], ["Ge", 0.3801, 0.1352, 0.0514], ["Si", 0.114, 0.8767, 0.0526], ["Ge", 0.374, 0.6416, 0.0451], ["Si", 0.6071, 0.3735, 0.0435], ["Ge", 0.8788, 0.1333, 0.0355], ["Si", 0.6129, 0.8869, 0.0375], ["Ge", 0.8861, 0.6286, 0.0453], ["Si", 0.0492, 0.2258, 0.9939], ["Ge", 0.2435, 0.0068, 0.0138], ["Si", 0.0229, 0.7473, 0.0031], ["Ge", 0.222, 0.5439, 0.0004], ["Si", 0.4928, 0.2384, 0.9983], ["Ge", 0.7086, 0.0448, 0.9894], ["Si", 0.4471, 0.7984, 0.998], ["Ge", 0.7328, 0.5155, 0.0065], ["O", 0.5811, 0.1107, 0.8796], ["Hf", 0.39, 0.4007, 0.7353], ["N", 0.1582, 0.2572, 0.8738], ["O", 0.1807, 0.7108, 0.6273], ["O", 0.216, 0.4031, 0.6946], ["O", 0.3196, 0.5923, 0.7199], ["Al", 0.4841, 0.1702, 0.7053], ["Hf", 0.6133, 0.0291, 0.6387], ["O", 0.2252, 0.9776, 0.8334], ["O", 0.1261, 0.4882, 0.8869], ["O", 0.8285, 0.7275, 0.8182], ["O", 0.4284, 0.2649, 0.8784], ["O", 0.8185, 0.4933, 0.5641], ["O", 0.6366, 0.6183, 0.4652], ["Hf", 0.9869, 0.3533, 0.8876], ["O", 0.2698, 0.7753, 0.8741], ["Hf", 0.834, 0.1201, 0.562], ["Hf", 0.3, 0.3796, 0.9006], ["O", 0.7115, 0.1772, 0.8147], ["O", 0.6547, 0.8837, 0.6706], ["O", 0.03, 0.729, 0.8757], ["Al", 0.9446, 0.7048, 0.6889], ["Hf", 0.9114, 0.8551, 0.5265], ["O", 0.3774, 0.4956, 0.8646], ["N", 0.1209, 0.661, 0.9737], ["O", 0.8922, 0.0293, 0.7146], ["O", 0.44, 0.7977, 0.8037], ["O", 0.5068, 0.2614, 0.7567], ["O", 0.4486, 0.0217, 0.7289], ["O", 0.1977, 0.221, 0.6278], ["O", 0.7732, 0.1226, 0.6259], ["O", 0.0093, 0.3, 0.9514], ["O", 0.2507, 0.6744, 0.7918], ["N", 0.5823, 0.1404, 0.9703], ["Al", 0.8868, 0.6511, 0.8653], ["O", 0.8468, 0.963, 0.8558], ["Al", 0.5118, 0.515, 0.6447], ["O", 0.0499, 0.4053, 0.7619], ["O", 0.474, 0.5318, 0.7792], ["O", 0.6074, 0.4872, 0.6], ["Hf", 0.043, 0.8206, 0.6123], ["O", 0.0534, 0.5123, 0.496], ["Hf", 0.1999, 0.5387, 0.6481], ["O", 0.9912, 0.9007, 0.7859], ["Hf", 0.7645, 0.5642, 0.6237], ["O", 0.0429, 0.5762, 0.6956], ["O", 0.3217, 0.2158, 0.7168], ["O", 0.3723, 0.8913, 0.6333], ["Hf", 0.995, 0.5396, 0.5559], ["O", 0.915, 0.0467, 0.5045], ["O", 0.8119, 0.7083, 0.7219], ["O", 0.8973, 0.9411, 0.5816], ["O", 0.0258, 0.8381, 0.682], ["N", 0.9987, 0.2647, 0.6759], ["Hf", 0.7928, 0.3474, 0.808], ["O", 0.3158, 0.1996, 0.8082], ["O", 0.8882, 0.6947, 0.6357], ["Al", 0.8662, 0.6429, 0.7725], ["Hf", 0.2857, 0.0509, 0.6276], ["Al", 0.8421, 0.8867, 0.8058], ["O", 0.3758, 0.5766, 0.6246], ["O", 0.5634, 0.8542, 0.886], ["Al", 0.1754, 0.2329, 0.6875], ["O", 0.2575, 0.4182, 0.7843], ["O", 0.3521, 0.0553, 0.5599], ["Hf", 0.8244, 0.1681, 0.6901], ["Hf", 0.5182, 0.2128, 0.8225], ["O", 0.2751, 0.7823, 0.5458], ["Hf", 0.1437, 0.2827, 0.8019], ["Al", 0.61, 0.8872, 0.5353], ["Hf", 0.3005, 0.064, 0.7671], ["O", 0.1807, 0.0528, 0.6842], ["O", 0.61, 0.3773, 0.8284], ["Al", 0.4748, 0.1548, 0.9195], ["O", 0.8224, 0.4949, 0.7686], ["Hf", 0.5462, 0.9082, 0.766], ["O", 0.5247, 0.7861, 0.5653], ["Al", 0.0547, 0.2938, 0.6169], ["Hf", 0.1939, 0.0788, 0.8864], ["Hf", 0.7544, 0.1127, 0.8745], ["Hf", 0.0572, 0.9749, 0.7263], ["Hf", 0.235, 0.9413, 0.5273], ["O", 0.5351, 0.2764, 0.5726], ["N", 0.0905, 0.4571, 0.6045], ["O", 0.5423, 0.9944, 0.4945], ["O", 0.8687, 0.3882, 0.4691], ["Hf", 0.9113, 0.8893, 0.9147], ["O", 0.9638, 0.2875, 0.8251], ["O", 0.8227, 0.2824, 0.7424], ["O", 0.3409, 0.8967, 0.9865], ["N", 0.3384, 0.898, 0.4674], ["Hf", 0.1604, 0.5518, 0.7533], ["O", 0.5267, 0.4486, 0.5017], ["Al", 0.6588, 0.745, 0.6975], ["O", 0.6783, 0.5741, 0.9597], ["O", 0.535, 0.7473, 0.7337], ["O", 0.2091, 0.8992, 0.7573], ["O", 0.8827, 0.4947, 0.8614], ["O", 0.6219, 0.6289, 0.6611], ["O", 0.6274, 0.019, 0.5699], ["O", 0.7146, 0.9199, 0.7766], ["O", 0.3612, 0.0388, 0.907], ["O", 0.7819, 0.0087, 0.9366], ["O", 0.4633, 0.022, 0.812], ["O", 0.3996, 0.2737, 0.9581], ["Hf", 0.1453, 0.8089, 0.8114], ["O", 0.1505, 0.1093, 0.4802], ["O", 0.8065, 0.7351, 0.9052], ["Hf", 0.3749, 0.7498, 0.597], ["O", 0.0594, 0.985, 0.907], ["Hf", 0.6438, 0.3929, 0.5455], ["O", 0.9593, 0.2296, 0.5772], ["N", 0.997, 0.7202, 0.5578], ["O", 0.2876, 0.5149, 0.9474], ["O", 0.8233, 0.2656, 0.8905], ["O", 0.1244, 0.1393, 0.7604], ["O", 0.4856, 0.4023, 0.6815], ["Hf", 0.1813, 0.6458, 0.908], ["Al", 0.5134, 0.5051, 0.8344], ["Al", 0.4061, 0.672, 0.7646], ["O", 0.4512, 0.1168, 0.648], ["O", 0.1515, 0.1203, 0.9809], ["O", 0.3717, 0.2267, 0.4942], ["O", 0.0738, 0.9028, 0.4947], ["O", 0.6005, 0.6068, 0.8627], ["O", 0.6407, 0.1401, 0.6928], ["N", 0.7143, 0.2302, 0.5167], ["N", 0.7411, 0.8205, 0.5061], ["Hf", 0.6251, 0.7009, 0.9126], ["O", 0.9405, 0.8369, 0.9749], ["O", 0.1506, 0.9574, 0.5898], ["Hf", 0.9316, 0.4069, 0.713], ["Hf", 0.4914, 0.1488, 0.5334], ["Hf", 0.4113, 0.8939, 0.861], ["O", 0.0259, 0.6659, 0.776], ["O", 0.8155, 0.4497, 0.6647], ["O", 0.4846, 0.7291, 0.9546]]}, "definitions": "The barrier for holes is the channel's valence edge less the insulator's, and that for electrons is the insulator's conduction edge less the channel's. By our own rule, the glass's valence edge passes over one filled level for every 20 anions, which in oxides usually puts it 0.2 to 0.7 eV under the highest, and with nitrogen can put it further. Its conduction edge passes over up to as many empty levels that are spread over fewer than ten atoms.", "run_times": ["r²SCAN and HSE06 on the channel's crystal in our DFT code (8 atoms): 40 s on 16 vCPUs (AMD EPYC).", "melt, quench and vibrations of the glass with PET-MAD, 6 runs (110 atoms): 923 to 3,833 s each on 4 vCPUs (AMD EPYC, Intel Xeon).", "r²SCAN relaxation of the glass in our DFT code, 6 runs (110 atoms): 188 to 719 s each on 16 vCPUs (AMD EPYC, Intel Xeon).", "levels of the glass in our DFT code, once with HSE06 and twice with dielectric-dependent PBE0, 6 runs (110 atoms): 466 to 1,047 s each on 16 vCPUs (AMD EPYC, Intel Xeon).", "melt and quench of the insulator on the channel with PET-MAD, 10 runs (225 atoms): 589 to 947 s each on 16 vCPUs (AMD EPYC, Intel Xeon).", "r²SCAN relaxation of the stack in our DFT code, 10 runs (225 atoms): 193 to 536 s each on 16 vCPUs (AMD EPYC, Intel Xeon)."]}